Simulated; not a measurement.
{"formula": "RbTiPo2", "space_group": "C2/c", "property": "electric field gradients and quadrupole couplings", "method": {"name": "r²SCAN+rVV10", "program": "dft", "known_error": "In our tests on 74 crystals, none a known magnet or with a U, 83 quadrupole couplings lay typically 10% from the measured ones, but small ones can be far off, and in four salts with nearly degenerate d orbitals Fe's Mössbauer splittings were mostly 1.6 to 3 times too large."}, "notes": ["The gradients are for atoms at rest. Vzz is the tensor's principal value of largest size. A coupling is the size of eQVzz/h, for the isotope's tabulated quadrupole moment Q (Stone, IAEA, INDC(NDS)-0833, 2021).", "Spin–orbit coupling is left out, which can move the gradients at and beside Po. In our tests it moved some heavy elements' by next to nothing, and Bi's in Bi₂Se₃ by over half.", "We haven't compared a gradient at Po with measurement, so the known error doesn't cover it.", "The gradients are those of the magnetic state, whose order, uneven filling of the orbitals or slight distortion can give a site a gradient or an asymmetry that the structure's symmetry forbids. Where it makes a site's atoms differ, the largest is given. An NQR line leaves out the hyperfine field of that order, which would split it.", "The remaining notes are on the crystal's structure and ground state.", "Nearly all the compounds of Po from which the hull is built are copies of like elements' compounds, so a missing competing phase is likelier than usual.", "Without a U, the gap in r²SCAN+rVV10 of a compound with moments on an open d shell can be several times too narrow.", "r²SCAN+rVV10 can choose the wrong magnetic order, or give one to a crystal that really has none."], "caution": "The crystal's structure or ground state is in some doubt; see the notes after the results.", "structure": {"cell": {"a": 8.123, "b": 13.35, "c": 6.506, "beta": 114.63}, "sites": [["Rb", "4e", 0, 0.1394, 0.25], ["Ti", "4e", 0, 0.5022, 0.25], ["Po", "8f", 0.2132, 0.3825, 0.1149]], "relaxed_in": "r²SCAN+rVV10", "starting_structure": "a guess, made by putting other elements into another crystal's structure, with its cell estimated from like compounds, by learned potentials and a fit to DFT's volumes"}, "values": {"sites": {"Rb": {"Vzz_1e21_V_per_m2": 0.59, "asymmetry": 0.58, "isotope": "87Rb", "quadrupole_coupling_size_MHz": 1.89, "highest_NQR_line_MHz": 0.997}, "Ti": {"Vzz_1e21_V_per_m2": -3.19, "asymmetry": 0.12, "Vzz_axis": "along c", "isotope": "49Ti", "quadrupole_coupling_size_MHz": 19.1, "highest_NQR_line_MHz": 4.08}, "Po": {"Vzz_1e21_V_per_m2": 12.4, "asymmetry": 0.36}}}, "ground_state": {"method": "r²SCAN+rVV10", "program": "dft", "energy_above_hull_meV_per_atom": 0, "magnetic_order": "antiferromagnetic"}, "notes_on_the_results": {"notes": ["The remaining notes are on the crystal's structure and ground state.", "The ground state's band edges weren't searched for again with spin–orbit coupling, so its gap with that may be too wide."]}, "run_times": {"this_property": ["r²SCAN+rVV10 single point with electric field gradients (16 atoms, 80 k-points, spin-polarised): 36 s on 16 vCPUs (AMD EPYC)."]}}